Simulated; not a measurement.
{"material": "Ta₂Si on InGaP₂(001)", "family": "metallic compounds on III–V and II–VI semiconductors", "design": {"semiconductor": "InGaP2", "face": "(001)", "contact": "Ta2Si"}, "name": "Ta₂Si on InGaP₂(001)", "semiconductor": "InGaP2", "semiconductor_face": "(001)", "contact": "Ta2Si", "contact_structure": "CuAl₂ type", "contact_space_group": "I4/mcm", "spin": "none, so any magnetic order is left out", "terminating_element": null, "segregated_element": null, "method": "Periodic cells of alternating semiconductor and contact, each with two interfaces and its own orientation of the contact, which takes the strain. The learned potential PET-MAD chose each cell's endings and arrangement. Our DFT code then relaxed all but the semiconductor's middle in r²SCAN (PAW, 480 eV). A barrier joins r²SCAN's Fermi level to the bulk's HSE06 band edges through the electrostatic potential in that middle, with spin–orbit coupling in the valence edge. It and the interface energy are means of the cell's two interfaces. The interface energy is against the bulk semiconductor and the strained contact, whose strain energy is the learned potential's, at the chemical potentials given, which are in the middle of any range that is left free, and against the pure element for any added atoms. That with no reservoir has each cell at the potentials that favour it least, of those that the two crystals allow with the difference between the two mixed elements held as given. A relaxation has settled once its forces are under 0.12 eV/Å and the next step promises under 0.03 eV, or once they are under 0.35 eV/Å and two steps have gained under 0.03 eV.", "check_against_measurements": {"summary": "This method failed its comparison with measurements on such contacts. Against 47 published barriers of cleanly laid contacts on III–V crystals, nearly all pure metals and two on an antimony-covered face, it was 0.30 eV off (root mean square), and 0.19 eV too low on average. The difference between two contacts on one crystal was 0.22 eV off, which is worse than the 0.17 eV of predicting none, though the difference between two semiconductors under one metal did beat that. These compounds, the ordered alloys and interface energies are unchecked. So these values are this method's, and aren't known to be a real contact's.", "properties": {}}, "notes": ["every interface is clean and at 0 K; the search lets the outer 3 to 4 Å of each crystal mix, which for a reactive metal can take up most or all of the contact, as that may be only 11 Å thick", "the search is short and can miss the lowest arrangement, and the barriers have no image lowering or band bending", "the k-mesh is shifted to leave out the zone's centre, so states at a band's very edge aren't sampled; a negative barrier means that the Fermi level lies in the band, and its size is rough", "VASP supplied the band edges' small steps from the k-mesh to the true extrema, and the spin–orbit shift", "the two mixed elements' chemical potentials differ as the energies of formation of InP and GaP do, or as nearly as the contact allows", "InGaP₂ is an ordered crystal, which stands for the alloy with equal parts"], "caution": "Some of these results are doubtful; see the notes after them.", "electron_barrier_eV": 0.74, "hole_barrier_eV": 0.99, "hse06_band_gap_eV": 1.73, "interface_energy_J_per_m2": 0.87, "interface_energy_with_no_reservoir_J_per_m2": 1.4, "values_are": "means over the cells", "cells_without_a_result": 0, "barrier_standard_error_eV": 0.18, "barrier_standard_error_is": "from the difference between a cell's two interfaces", "chemical_potentials_against_the_elements_eV": {"In": -0.35, "Ga": -0.64, "P": -0.35, "Ta": -0.46, "Si": -0.92}, "cells": [{"contact_face": "(001)", "contact_strains_percent": [2.6, 2.6], "area_angstrom2": 80.1, "formula": "Ga19In20P46Si20Ta49", "electron_barrier_eV": 0.65, "hole_barrier_eV": 1.08, "interface_energy_J_per_m2": 0.72, "rough_electron_barriers_at_the_semiconductors_upper_and_lower_faces_from_the_field_in_its_middle_eV": [0.87, 0.43], "k_mesh": [4, 4, 1], "largest_force_eV_per_angstrom": 0.072, "relaxation_settled": true, "thickest_mixed_layer_angstrom": 0.6, "contact_atoms": 69, "contact_atoms_over_3.6_angstrom_from_the_semiconductors": 48, "structure_from_the_learned_potential": {"lattice_angstrom": [[4.002, 8.004, 0.0], [-8.004, 4.002, 0.0], [1.999, -4.013, 38.331]], "species": ["Ta", "Ta", "Ta", "Ta", "Ta", "Ta", "Ta", "Ta", "Si", "Si", "Si", "Si", "Ta", "Ta", "Ta", "Ta", "Ta", "Ta", "Ta", "Ta", "P", "P", "P", "P", "P", "P", "In", "In", "In", "In", "In", "P", "P", "P", "P", "P", "Ga", "Ga", "Ga", "Ga", "Ga", "P", "P", "P", "P", "P", "In", "In", "In", "In", "In", "P", "P", "P", "P", "P", "Ga", "Ga", "Ga", "Ga", "Ga", "P", "P", "P", "P", "P", "In", "In", "In", "In", "In", "P", "P", "P", "P", "P", "Ga", "Ga", "Ga", "Ga", "Ga", "P", "P", "P", "P", "P", "In", "In", "In", "In", "In", "P", "P", "P", "P", "P", "Ga", "Ga", "Ga", "Ga", "Ta", "P", "P", "P", "P", "P", "Ta", "Ta", "Ta", "Ta", "Ta", "Ta", "Ta", "Ta", "Si", "Si", "Si", "Si", "Ta", "Ta", "Ta", "Ta", "Ta", "Ta", "Ta", "Ta", "Si", "Si", "Si", "Si", "Ta", "Ta", "Ta", "Ta", "Ta", "Ta", "Ta", "Ta", "Si", "Si", "Si", "Si", "Ta", "Ta", "Ta", "Ta", "Ta", "Ta", "Ta", "Ta", "Si", "Si", "Si", "Si"], "cartesian_positions_angstrom": [[-3.64, 5.735, -15.609], [-0.361, 2.262, -15.609], [-6.266, 3.64, -15.572], [-5.733, 8.364, -15.575], [-3.708, 2.344, -15.571], [-0.29, 5.655, -15.568], [2.36, 7.69, -15.542], [-2.356, 8.31, -15.542], [-2.002, 4.0, -14.452], [0.003, 8.002, -14.383], [-6.003, 6.002, -14.271], [-3.999, 10.003, -14.217], [-4.27, 4.32, -13.219], [0.265, 3.683, -13.219], [-7.679, 4.349, -13.188], [-4.328, 7.657, -13.185], [1.634, 6.34, -13.081], [-1.625, 9.667, -13.086], [-1.642, 6.329, -13.077], [-2.363, 1.677, -13.076], [0.003, 8.001, -12.033], [-2.0, 4.004, -11.943], [-5.9, 3.874, -11.453], [1.899, 4.131, -11.453], [-2.777, 7.996, -11.392], [2.78, 8.019, -11.389], [-5.995, 6.008, -9.937], [-2.005, 2.093, -9.944], [-1.99, 5.921, -9.943], [-2.023, 9.952, -9.798], [2.022, 6.065, -9.801], [-3.994, 5.971, -8.363], [0.0, 2.044, -8.366], [-0.024, 6.038, -8.341], [-3.974, 1.976, -8.343], [-4.003, 10.008, -8.266], [-4.007, 3.991, -7.03], [-3.994, 7.972, -7.016], [-0.002, 0.044, -7.019], [0.01, 4.024, -7.03], [0.004, 8.011, -7.0], [-6.002, 4.006, -5.732], [2.005, 3.997, -5.731], [2.005, 8.007, -5.722], [-1.998, 4.002, -5.739], [-1.998, 8.002, -5.722], [-2.001, 10.005, -4.164], [-6.003, 6.003, -4.164], [2.001, 6.003, -4.164], [-2.001, 2.001, -4.164], [-2.001, 6.003, -4.164], [0.0, 10.005, -2.616], [-4.002, 6.003, -2.616], [-4.002, 10.005, -2.616], [0.0, 2.001, -2.616], [0.0, 6.003, -2.616], [-4.002, 4.002, -1.308], [-4.002, 8.004, -1.308], [0.0, 0.0, -1.308], [0.0, 4.002, -1.308], [0.0, 8.004, -1.308], [-6.003, 4.002, 0.0], [2.001, 4.002, 0.0], [2.001, 8.004, 0.0], [-2.001, 4.002, 0.0], [-2.001, 8.004, 0.0], [-2.001, 10.005, 1.549], [-6.003, 6.003, 1.549], [2.001, 6.003, 1.549], [-2.001, 2.001, 1.549], [-2.001, 6.003, 1.549], [0.0, 10.005, 3.098], [-4.002, 6.003, 3.098], [-4.002, 10.005, 3.098], [0.0, 2.001, 3.098], [0.0, 6.003, 3.098], [-4.002, 4.002, 4.406], [-4.002, 8.004, 4.406], [0.0, 0.0, 4.406], [0.0, 4.002, 4.406], [0.0, 8.004, 4.406], [-6.019, 4.008, 5.711], [2.002, 3.996, 5.751], [2.018, 7.985, 5.71], [-1.99, 3.928, 5.704], [-2.011, 8.069, 5.704], [-2.003, 6.0, 7.1], [-1.86, 1.941, 7.307], [-2.147, 10.056, 7.31], [-6.083, 5.974, 7.301], [2.078, 6.021, 7.299], [-0.002, 9.992, 8.645], [-3.96, 6.046, 8.692], [-0.046, 5.933, 8.688], [0.048, 1.801, 9.037], [-4.055, 10.184, 9.039], [-0.214, 7.97, 9.828], [-3.784, 4.005, 9.83], [0.063, 3.958, 10.002], [-4.063, 8.025, 10.0], [4.0, 7.997, 11.037], [-2.031, 8.393, 11.29], [-1.969, 3.59, 11.294], [-5.592, 4.012, 11.291], [1.587, 7.971, 11.297], [-6.001, 7.984, 11.665], [2.369, 6.245, 12.931], [-6.37, 5.73, 12.932], [-2.384, 10.266, 12.93], [-0.276, 4.348, 12.949], [-3.725, 7.639, 12.954], [-1.621, 1.716, 12.937], [-3.75, 4.323, 12.962], [-0.257, 7.643, 12.96], [-4.001, 11.992, 14.004], [-2.003, 5.986, 14.028], [-0.0, 9.986, 14.033], [-6.005, 7.99, 14.236], [-5.654, 3.698, 15.349], [1.653, 8.272, 15.349], [-4.271, 9.641, 15.367], [0.27, 2.336, 15.371], [-1.713, 8.34, 15.365], [-2.287, 3.638, 15.365], [-4.36, 6.256, 15.379], [0.356, 5.718, 15.382], [0.0, 9.99, 16.569], [-6.003, 7.989, 16.623], [-4.002, 11.991, 16.576], [-2.002, 5.989, 16.581], [-2.359, 10.266, 17.823], [-0.365, 4.269, 17.835], [-1.643, 1.706, 17.825], [-3.638, 7.705, 17.836], [-3.721, 4.348, 17.828], [2.28, 6.351, 17.835], [-0.279, 7.632, 17.829], [-6.28, 5.629, 17.835], [-4.002, 11.992, 19.046], [-2.001, 5.989, 19.064], [-0.0, 9.992, 19.055], [-6.003, 7.991, 19.067], [1.637, 8.269, 20.283], [-4.36, 6.265, 20.298], [-5.641, 3.706, 20.284], [0.356, 5.709, 20.299], [0.278, 2.35, 20.286], [-1.72, 8.349, 20.294], [-4.278, 9.629, 20.286], [-2.281, 3.632, 20.294], [-0.0, 9.992, 21.529], [-6.003, 7.989, 21.513], [-4.003, 11.993, 21.49], [-2.001, 5.991, 21.55]]}, "structure_relaxed_in_r2scan": {"lattice_angstrom": [[4.002, 8.004, 0.0], [-8.004, 4.002, 0.0], [1.999, -4.014, 38.397]], "species": ["Ta", "Ta", "Ta", "Ta", "Ta", "Ta", "Ta", "Ta", "Si", "Si", "Si", "Si", "Ta", "Ta", "Ta", "Ta", "Ta", "Ta", "Ta", "Ta", "P", "P", "P", "P", "P", "P", "In", "In", "In", "In", "In", "P", "P", "P", "P", "P", "Ga", "Ga", "Ga", "Ga", "Ga", "P", "P", "P", "P", "P", "In", "In", "In", "In", "In", "P", "P", "P", "P", "P", "Ga", "Ga", "Ga", "Ga", "Ga", "P", "P", "P", "P", "P", "In", "In", "In", "In", "In", "P", "P", "P", "P", "P", "Ga", "Ga", "Ga", "Ga", "Ga", "P", "P", "P", "P", "P", "In", "In", "In", "In", "In", "P", "P", "P", "P", "P", "Ga", "Ga", "Ga", "Ga", "Ta", "P", "P", "P", "P", "P", "Ta", "Ta", "Ta", "Ta", "Ta", "Ta", "Ta", "Ta", "Si", "Si", "Si", "Si", "Ta", "Ta", "Ta", "Ta", "Ta", "Ta", "Ta", "Ta", "Si", "Si", "Si", "Si", "Ta", "Ta", "Ta", "Ta", "Ta", "Ta", "Ta", "Ta", "Si", "Si", "Si", "Si", "Ta", "Ta", "Ta", "Ta", "Ta", "Ta", "Ta", "Ta", "Si", "Si", "Si", "Si"], "cartesian_positions_angstrom": [[-3.637, 5.718, -15.638], [-0.36, 2.287, -15.638], [-6.3, 3.67, -15.591], [-5.701, 8.337, -15.591], [-3.703, 2.34, -15.601], [-0.294, 5.665, -15.6], [2.336, 7.684, -15.548], [-2.331, 8.325, -15.548], [-1.999, 4.002, -14.463], [0.002, 8.004, -14.365], [-6.001, 6.003, -14.285], [-4.0, 10.006, -14.231], [-4.255, 4.33, -13.254], [0.256, 3.675, -13.254], [-7.661, 4.352, -13.173], [-4.34, 7.655, -13.173], [1.655, 6.386, -13.064], [-1.65, 9.623, -13.064], [-1.656, 6.306, -13.124], [-2.343, 1.699, -13.125], [0.002, 8.004, -11.99], [-1.999, 4.002, -11.885], [-5.88, 3.844, -11.463], [1.882, 4.161, -11.464], [-2.784, 7.904, -11.373], [2.788, 8.107, -11.373], [-6.001, 6.004, -9.966], [-2.011, 2.13, -9.909], [-1.987, 5.876, -9.91], [-2.009, 9.889, -9.839], [2.013, 6.121, -9.84], [-4.008, 5.963, -8.365], [0.01, 2.042, -8.365], [-0.004, 6.04, -8.335], [-3.995, 1.966, -8.334], [-4.001, 10.006, -8.3], [-4.019, 3.988, -7.032], [-4.002, 7.977, -7.034], [0.002, 0.028, -7.034], [0.019, 4.018, -7.032], [0.001, 8.004, -6.996], [-6.008, 4.004, -5.72], [2.007, 4.0, -5.72], [2.01, 8.005, -5.716], [-2.0, 4.002, -5.734], [-2.008, 8.003, -5.716], [-2.001, 10.005, -4.164], [-6.003, 6.003, -4.164], [2.001, 6.003, -4.164], [-2.001, 2.001, -4.164], [-2.001, 6.003, -4.164], [0.0, 10.005, -2.616], [-4.002, 6.003, -2.616], [-4.002, 10.005, -2.616], [0.0, 2.001, -2.616], [0.0, 6.003, -2.616], [-4.002, 4.002, -1.308], [-4.002, 8.004, -1.308], [0.0, 0.0, -1.308], [0.0, 4.002, -1.308], [0.0, 8.004, -1.308], [-6.003, 4.002, 0.0], [2.001, 4.002, 0.0], [2.001, 8.004, 0.0], [-2.001, 4.002, 0.0], [-2.001, 8.004, 0.0], [-2.001, 10.005, 1.549], [-6.003, 6.003, 1.549], [2.001, 6.003, 1.549], [-2.001, 2.001, 1.549], [-2.001, 6.003, 1.549], [0.0, 10.005, 3.098], [-4.002, 6.003, 3.098], [-4.002, 10.005, 3.098], [0.0, 2.001, 3.098], [0.0, 6.003, 3.098], [-4.002, 4.002, 4.406], [-4.002, 8.004, 4.406], [0.0, 0.0, 4.406], [0.0, 4.002, 4.406], [0.0, 8.004, 4.406], [-6.019, 4.005, 5.701], [2.001, 3.999, 5.746], [2.017, 7.994, 5.701], [-1.991, 3.934, 5.696], [-2.011, 8.066, 5.696], [-2.002, 6.0, 7.107], [-1.851, 1.946, 7.305], [-2.151, 10.052, 7.305], [-6.074, 5.97, 7.297], [2.071, 6.028, 7.297], [0.0, 9.998, 8.632], [-3.954, 6.032, 8.699], [-0.048, 5.96, 8.699], [0.057, 1.793, 9.015], [-4.059, 10.201, 9.015], [-0.201, 7.997, 9.852], [-3.801, 3.995, 9.852], [0.054, 3.952, 9.958], [-4.059, 8.04, 9.956], [4.002, 7.996, 11.062], [-2.064, 8.405, 11.279], [-1.94, 3.58, 11.28], [-5.597, 4.016, 11.315], [1.595, 7.968, 11.315], [-6.001, 7.993, 11.627], [2.357, 6.25, 12.966], [-6.359, 5.734, 12.966], [-2.389, 10.275, 12.952], [-0.255, 4.355, 12.978], [-3.745, 7.629, 12.98], [-1.614, 1.71, 12.952], [-3.714, 4.314, 12.927], [-0.29, 7.668, 12.927], [-4.002, 11.995, 14.0], [-2.001, 5.991, 14.023], [-0.0, 9.993, 14.03], [-6.003, 7.993, 14.249], [-5.678, 3.686, 15.364], [1.676, 8.296, 15.364], [-4.289, 9.663, 15.384], [0.287, 2.319, 15.384], [-1.689, 8.313, 15.361], [-2.314, 3.669, 15.361], [-4.357, 6.275, 15.401], [0.356, 5.707, 15.401], [-0.0, 9.993, 16.568], [-6.003, 7.992, 16.635], [-4.002, 11.994, 16.592], [-2.001, 5.991, 16.59], [-2.344, 10.298, 17.844], [-0.355, 4.299, 17.853], [-1.658, 1.683, 17.844], [-3.646, 7.683, 17.853], [-3.688, 4.336, 17.846], [2.302, 6.341, 17.864], [-0.314, 7.646, 17.846], [-6.304, 5.641, 17.864], [-4.002, 11.994, 19.074], [-2.001, 5.991, 19.094], [-0.0, 9.993, 19.078], [-6.003, 7.992, 19.091], [1.647, 8.297, 20.31], [-4.348, 6.304, 20.327], [-5.649, 3.684, 20.31], [0.346, 5.677, 20.327], [0.302, 2.344, 20.314], [-1.686, 8.334, 20.322], [-4.304, 9.638, 20.314], [-2.316, 3.648, 20.322], [-0.0, 9.993, 21.575], [-6.003, 7.992, 21.563], [-4.002, 11.994, 21.53], [-2.001, 5.991, 21.599]]}}, {"contact_face": "(101)", "contact_strains_percent": [0.4, -2.6], "area_angstrom2": 96.1, "formula": "Ga24In24P54Si26Ta58", "electron_barrier_eV": 0.83, "hole_barrier_eV": 0.91, "interface_energy_J_per_m2": 1.02, "rough_electron_barriers_at_the_semiconductors_upper_and_lower_faces_from_the_field_in_its_middle_eV": [0.54, 1.12], "k_mesh": [4, 2, 1], "largest_force_eV_per_angstrom": 0.098, "relaxation_settled": true, "thickest_mixed_layer_angstrom": 0.9, "contact_atoms": 84, "contact_atoms_over_3.6_angstrom_from_the_semiconductors": 51, "structure_from_the_learned_potential": {"lattice_angstrom": [[8.004, 0.0, 0.0], [0.0, 12.006, 0.0], [1.565, 2.321, 37.849]], "species": ["Ta", "Ta", "Ta", "Ta", "Si", "Si", "Si", "Si", "Ta", "Ta", "Ta", "Ta", "Ta", "Ta", "Ta", "Ta", "P", "P", "Si", "Si", "Ta", "Ta", "Ta", "Ta", "P", "P", "P", "P", "In", "In", "In", "In", "In", "In", "P", "P", "P", "P", "P", "P", "Ga", "Ga", "Ga", "Ga", "Ga", "Ga", "P", "P", "P", "P", "P", "P", "In", "In", "In", "In", "In", "In", "P", "P", "P", "P", "P", "P", "Ga", "Ga", "Ga", "Ga", "Ga", "Ga", "P", "P", "P", "P", "P", "P", "In", "In", "In", "In", "In", "In", "P", "P", "P", "P", "P", "P", "Ga", "Ga", "Ga", "Ga", "Ga", "Ga", "P", "P", "P", "P", "P", "P", "In", "In", "In", "In", "In", "In", "P", "P", "P", "P", "P", "P", "Ga", "Ga", "Ga", "Ga", "Ga", "Ga", "P", "P", "P", "P", "P", "Ta", "Ta", "P", "Ta", "Ta", "Ta", "Ta", "Si", "Si", "Si", "Si", "Ta", "Ta", "Ta", "Ta", "Ta", "Ta", "Ta", "Ta", "Si", "Si", "Si", "Si", "Ta", "Ta", "Ta", "Ta", "Ta", "Ta", "Ta", "Ta", "Si", "Si", "Si", "Si", "Ta", "Ta", "Ta", "Ta", "Ta", "Ta", "Ta", "Ta", "Si", "Si", "Si", "Si", "Ta", "Ta", "Ta", "Ta", "Ta", "Ta", "Ta", "Ta", "Si", "Si", "Si", "Si", "Ta", "Ta", "Ta", "Ta"], "cartesian_positions_angstrom": [[0.684, 7.69, -15.114], [4.686, 10.7, -15.094], [0.68, 1.682, -15.067], [4.685, 4.698, -15.048], [6.262, 8.626, -14.776], [2.247, 11.627, -14.758], [6.267, 2.673, -14.741], [2.276, 5.634, -14.735], [3.853, 7.685, -14.507], [7.838, 4.702, -14.482], [3.788, 1.701, -14.396], [7.823, 10.671, -14.348], [2.334, 9.596, -13.121], [6.167, 0.73, -13.085], [2.27, 3.613, -13.036], [6.338, 6.651, -13.003], [7.954, 8.612, -12.786], [3.888, 11.672, -12.755], [3.897, 5.662, -12.748], [7.946, 2.556, -12.684], [5.533, 9.668, -12.516], [1.496, 6.7, -12.492], [1.388, 0.406, -12.436], [5.57, 3.701, -12.409], [7.896, 4.791, -11.906], [3.784, 7.905, -11.906], [7.36, 11.233, -11.684], [3.603, 3.944, -10.956], [1.97, 10.357, -10.147], [5.902, 1.885, -10.094], [6.052, 6.288, -10.02], [1.991, 1.707, -9.957], [2.062, 6.126, -9.755], [5.999, 9.707, -9.683], [7.937, 2.015, -8.438], [3.991, 1.954, -8.355], [3.891, 10.059, -8.336], [0.101, 9.97, -8.342], [4.106, 6.075, -8.29], [7.982, 5.973, -8.296], [-0.019, 0.023, -7.077], [-0.03, 3.955, -7.034], [0.051, 7.988, -7.0], [3.984, 12.022, -6.987], [4.018, 3.989, -7.058], [4.007, 8.056, -6.992], [6.007, -0.003, -5.721], [5.99, 3.991, -5.712], [6.032, 8.024, -5.715], [1.965, 12.01, -5.716], [2.002, 3.994, -5.745], [2.027, 8.0, -5.687], [6.003, 10.005, -4.164], [6.003, 2.001, -4.164], [6.003, 6.003, -4.164], [2.001, 10.005, -4.164], [2.001, 2.001, -4.164], [2.001, 6.003, -4.164], [8.004, 10.005, -2.616], [0.0, 2.001, -2.616], [0.0, 6.003, -2.616], [4.002, 10.005, -2.616], [4.002, 2.001, -2.616], [4.002, 6.003, -2.616], [0.0, 0.0, -1.308], [0.0, 4.002, -1.308], [0.0, 8.004, -1.308], [4.002, 12.006, -1.308], [4.002, 4.002, -1.308], [4.002, 8.004, -1.308], [6.003, 0.0, 0.0], [6.003, 4.002, 0.0], [6.003, 8.004, 0.0], [2.001, 12.006, 0.0], [2.001, 4.002, 0.0], [2.001, 8.004, 0.0], [6.003, 10.005, 1.549], [6.003, 2.001, 1.549], [6.003, 6.003, 1.549], [2.001, 10.005, 1.549], [2.001, 2.001, 1.549], [2.001, 6.003, 1.549], [8.004, 10.005, 3.098], [0.0, 2.001, 3.098], [0.0, 6.003, 3.098], [4.002, 10.005, 3.098], [4.002, 2.001, 3.098], [4.002, 6.003, 3.098], [0.0, 0.0, 4.406], [0.0, 4.002, 4.406], [0.0, 8.004, 4.406], [4.002, 12.006, 4.406], [4.002, 4.002, 4.406], [4.002, 8.004, 4.406], [6.001, -0.054, 5.737], [6.006, 3.985, 5.699], [6.017, 8.028, 5.742], [2.023, 12.026, 5.729], [1.978, 3.958, 5.722], [1.994, 8.012, 5.695], [1.832, 5.999, 7.2], [5.996, 1.973, 7.222], [2.11, 10.005, 7.234], [6.078, 5.988, 7.231], [2.049, 1.982, 7.332], [6.036, 9.99, 7.374], [3.94, 5.758, 8.523], [0.153, 10.372, 8.776], [7.969, 2.159, 8.795], [3.998, 9.931, 8.926], [4.088, 1.936, 8.927], [7.963, 6.209, 8.902], [3.768, 7.724, 9.631], [0.223, 4.149, 10.018], [4.122, 4.018, 10.094], [7.746, 0.266, 10.121], [8.005, 9.237, 10.767], [3.715, 0.492, 10.759], [2.002, 7.744, 11.241], [6.131, 4.456, 11.343], [6.007, 11.112, 11.367], [2.164, 4.016, 11.378], [5.304, 7.446, 11.421], [7.688, 6.752, 11.512], [3.878, 9.893, 11.594], [0.274, 1.218, 12.36], [6.427, 9.056, 12.945], [2.368, 5.91, 12.986], [2.442, 11.956, 12.989], [6.491, 2.81, 13.124], [3.976, 2.065, 13.14], [8.002, 4.945, 13.316], [0.018, 10.999, 13.323], [3.993, 7.97, 13.351], [1.568, 8.938, 13.454], [5.57, 5.886, 13.508], [5.486, 12.001, 13.625], [1.591, 2.922, 13.639], [8.014, 7.048, 14.878], [4.005, 4.018, 14.928], [4.013, 10.035, 14.916], [7.977, 0.981, 15.038], [5.577, 7.951, 15.206], [1.553, 4.964, 15.253], [5.539, 1.955, 15.33], [1.567, 10.938, 15.243], [3.132, 7.019, 15.602], [7.136, 4.02, 15.638], [3.139, 1.015, 15.585], [7.136, 10.027, 15.606], [5.55, 5.913, 16.866], [1.56, 2.903, 16.879], [5.56, 11.902, 16.893], [1.552, 8.9, 16.855], [7.129, 7.962, 17.202], [3.123, 4.964, 17.221], [7.125, 1.968, 17.263], [3.129, 10.97, 17.214], [4.703, 8.901, 17.536], [0.696, 5.907, 17.549], [4.69, 2.912, 17.596], [0.709, 11.901, 17.586], [3.121, 7.022, 18.823], [7.126, 4.028, 18.857], [3.124, 1.019, 18.854], [7.124, 10.012, 18.826], [4.693, 10.961, 19.18], [0.694, 7.964, 19.168], [4.694, 4.974, 19.189], [0.695, 1.967, 19.199], [2.262, 10.024, 19.515], [6.275, 7.022, 19.524], [2.273, 4.02, 19.541], [6.269, 1.022, 19.542], [4.694, 8.901, 20.785], [0.684, 5.904, 20.791], [4.684, 2.909, 20.817], [0.703, 11.912, 20.812], [6.279, 10.97, 21.116], [2.273, 7.965, 21.12], [6.258, 4.973, 21.163], [2.252, 1.956, 21.174], [3.837, 11.901, 21.495], [7.839, 8.897, 21.485], [3.829, 5.899, 21.507], [7.836, 2.908, 21.517]]}, "structure_relaxed_in_r2scan": {"lattice_angstrom": [[8.004, 0.0, 0.0], [0.0, 12.006, 0.0], [1.618, 2.412, 37.897]], "species": ["Ta", "Ta", "Ta", "Ta", "Si", "Si", "Si", "Si", "Ta", "Ta", "Ta", "Ta", "Ta", "Ta", "Ta", "Ta", "P", "P", "Si", "Si", "Ta", "Ta", "Ta", "Ta", "P", "P", "P", "P", "In", "In", "In", "In", "In", "In", "P", "P", "P", "P", "P", "P", "Ga", "Ga", "Ga", "Ga", "Ga", "Ga", "P", "P", "P", "P", "P", "P", "In", "In", "In", "In", "In", "In", "P", "P", "P", "P", "P", "P", "Ga", "Ga", "Ga", "Ga", "Ga", "Ga", "P", "P", "P", "P", "P", "P", "In", "In", "In", "In", "In", "In", "P", "P", "P", "P", "P", "P", "Ga", "Ga", "Ga", "Ga", "Ga", "Ga", "P", "P", "P", "P", "P", "P", "In", "In", "In", "In", "In", "In", "P", "P", "P", "P", "P", "P", "Ga", "Ga", "Ga", "Ga", "Ga", "Ga", "P", "P", "P", "P", "P", "Ta", "Ta", "P", "Ta", "Ta", "Ta", "Ta", "Si", "Si", "Si", "Si", "Ta", "Ta", "Ta", "Ta", "Ta", "Ta", "Ta", "Ta", "Si", "Si", "Si", "Si", "Ta", "Ta", "Ta", "Ta", "Ta", "Ta", "Ta", "Ta", "Si", "Si", "Si", "Si", "Ta", "Ta", "Ta", "Ta", "Ta", "Ta", "Ta", "Ta", "Si", "Si", "Si", "Si", "Ta", "Ta", "Ta", "Ta", "Ta", "Ta", "Ta", "Ta", "Si", "Si", "Si", "Si", "Ta", "Ta", "Ta", "Ta"], "cartesian_positions_angstrom": [[0.714, 7.591, -15.103], [4.701, 10.617, -15.105], [0.719, 1.606, -15.06], [4.709, 4.607, -15.052], [6.3, 8.559, -14.778], [2.279, 11.554, -14.764], [6.31, 2.589, -14.748], [2.314, 5.55, -14.733], [3.896, 7.609, -14.505], [7.892, 4.617, -14.474], [3.83, 1.625, -14.382], [7.873, 10.597, -14.393], [2.358, 9.548, -13.121], [6.233, 0.653, -13.076], [2.316, 3.535, -13.011], [6.351, 6.65, -12.977], [8.023, 8.582, -12.793], [3.957, 11.586, -12.769], [3.957, 5.613, -12.761], [7.971, 2.521, -12.702], [5.568, 9.572, -12.506], [1.56, 6.629, -12.476], [1.447, 0.362, -12.443], [5.567, 3.629, -12.454], [7.894, 4.742, -11.886], [3.797, 7.842, -11.895], [7.388, 11.194, -11.618], [3.62, 4.009, -10.947], [1.949, 10.341, -10.158], [5.919, 1.813, -10.133], [6.095, 6.365, -10.033], [1.996, 1.693, -9.974], [2.015, 6.191, -9.697], [5.956, 9.732, -9.662], [7.931, 2.017, -8.458], [3.999, 1.974, -8.388], [3.847, 10.064, -8.325], [0.085, 9.976, -8.339], [4.127, 6.103, -8.315], [7.95, 5.987, -8.252], [-0.032, 0.028, -7.084], [-0.041, 3.951, -7.033], [0.037, 8.0, -6.985], [3.964, 12.036, -7.004], [4.012, 4.017, -7.084], [4.01, 8.057, -6.99], [5.989, 0.002, -5.726], [5.978, 3.991, -5.71], [6.022, 8.029, -5.698], [1.954, 12.019, -5.714], [1.998, 3.995, -5.749], [2.023, 8.001, -5.682], [6.003, 10.005, -4.164], [6.003, 2.001, -4.164], [6.003, 6.003, -4.164], [2.001, 10.005, -4.164], [2.001, 2.001, -4.164], [2.001, 6.003, -4.164], [8.004, 10.005, -2.616], [0.0, 2.001, -2.616], [0.0, 6.003, -2.616], [4.002, 10.005, -2.616], [4.002, 2.001, -2.616], [4.002, 6.003, -2.616], [0.0, 0.0, -1.308], [0.0, 4.002, -1.308], [0.0, 8.004, -1.308], [4.002, 12.006, -1.308], [4.002, 4.002, -1.308], [4.002, 8.004, -1.308], [6.003, 0.0, 0.0], [6.003, 4.002, 0.0], [6.003, 8.004, 0.0], [2.001, 12.006, 0.0], [2.001, 4.002, 0.0], [2.001, 8.004, 0.0], [6.003, 10.005, 1.549], [6.003, 2.001, 1.549], [6.003, 6.003, 1.549], [2.001, 10.005, 1.549], [2.001, 2.001, 1.549], [2.001, 6.003, 1.549], [8.004, 10.005, 3.098], [0.0, 2.001, 3.098], [0.0, 6.003, 3.098], [4.002, 10.005, 3.098], [4.002, 2.001, 3.098], [4.002, 6.003, 3.098], [0.0, 0.0, 4.406], [0.0, 4.002, 4.406], [0.0, 8.004, 4.406], [4.002, 12.006, 4.406], [4.002, 4.002, 4.406], [4.002, 8.004, 4.406], [6.005, -0.067, 5.745], [6.001, 3.975, 5.69], [6.018, 8.04, 5.747], [2.021, 12.016, 5.729], [1.976, 3.956, 5.725], [1.992, 8.035, 5.692], [1.808, 6.019, 7.173], [5.975, 1.967, 7.222], [2.103, 10.013, 7.268], [6.042, 5.981, 7.21], [2.061, 1.968, 7.342], [6.061, 9.99, 7.421], [3.904, 5.761, 8.493], [0.174, 10.338, 8.865], [7.965, 2.141, 8.772], [4.004, 9.917, 8.933], [4.081, 1.942, 8.941], [7.932, 6.196, 8.857], [3.784, 7.713, 9.635], [0.176, 4.126, 9.972], [4.068, 4.033, 10.06], [7.713, 0.279, 10.134], [8.127, 9.213, 10.875], [3.81, 0.523, 10.834], [2.0, 7.736, 11.219], [6.083, 4.454, 11.288], [5.976, 11.129, 11.356], [2.107, 4.068, 11.354], [5.288, 7.392, 11.426], [7.663, 6.662, 11.445], [3.826, 9.893, 11.587], [0.248, 1.267, 12.342], [6.374, 9.063, 12.926], [2.296, 5.956, 13.005], [2.373, 11.946, 12.991], [6.472, 2.834, 13.103], [3.959, 2.023, 13.179], [7.966, 4.961, 13.32], [-0.008, 10.992, 13.33], [3.981, 7.989, 13.349], [1.573, 8.965, 13.463], [5.569, 5.917, 13.526], [5.498, 11.962, 13.662], [1.575, 2.949, 13.603], [7.972, 7.056, 14.908], [3.948, 4.023, 14.934], [3.974, 10.037, 14.94], [7.944, 0.981, 15.028], [5.557, 7.959, 15.22], [1.522, 4.961, 15.256], [5.498, 1.961, 15.309], [1.534, 10.926, 15.259], [3.134, 7.005, 15.584], [7.1, 3.999, 15.608], [3.109, 0.99, 15.575], [7.122, 10.008, 15.603], [5.535, 5.95, 16.9], [1.539, 2.929, 16.897], [5.542, 11.944, 16.911], [1.543, 8.918, 16.901], [7.139, 7.97, 17.221], [3.123, 4.976, 17.228], [7.128, 1.987, 17.258], [3.132, 10.977, 17.229], [4.742, 8.941, 17.563], [0.723, 5.938, 17.556], [4.72, 2.949, 17.585], [0.72, 11.939, 17.587], [3.129, 7.014, 18.86], [7.124, 4.025, 18.892], [3.123, 1.005, 18.884], [7.131, 10.001, 18.871], [4.723, 10.982, 19.203], [0.715, 7.972, 19.204], [4.721, 4.981, 19.206], [0.722, 1.989, 19.214], [2.314, 10.012, 19.525], [6.312, 7.004, 19.532], [2.325, 4.017, 19.541], [6.316, 1.015, 19.543], [4.737, 8.943, 20.829], [0.725, 5.94, 20.833], [4.728, 2.951, 20.862], [0.742, 11.96, 20.844], [6.342, 10.985, 21.153], [2.335, 7.98, 21.154], [6.323, 4.987, 21.201], [2.315, 1.985, 21.196], [3.917, 11.95, 21.508], [7.929, 8.94, 21.523], [3.912, 5.94, 21.506], [7.927, 2.949, 21.528]]}}], "notes_on_the_results": {"notes": ["in cells 1 and 2 the two interfaces together are rich in the semiconductor's anions, as the search could choose among a face's endings and add atoms; a real contact with fewer to draw on could have another barrier", "the search could add or remove atoms at the chemical potentials given, as if from a reservoir, and the interface energy includes what that gained; had the two crystals been their only source, with pure elements left over or the alloy's proportions shifted, the same cells would give 1.40 J/m², or less if those elements reacted in turn", "along (001) this ordered alloy is a stack of pure planes, and the search tried only three of each face's four endings, so which parent compound's layer meets the contact, and a surplus of up to a plane, may come from that limit or from only a slight preference"]}, "run_times": ["structure search with the learned potential PET-MAD, 2 runs (154 to 186 atoms): 658 to 1,068 s each on 16 vCPUs (AMD EPYC).", "r²SCAN relaxation in our DFT code, 2 runs (154 to 186 atoms): 198 to 1,339 s each on 16 vCPUs (AMD EPYC, Intel Xeon).", "r²SCAN single point in our DFT code (154 atoms): 1,434 s on 16 vCPUs (Intel Xeon).", "r²SCAN single point in our DFT code (186 atoms): 264 s on 16 vCPUs (Intel Xeon)."]}